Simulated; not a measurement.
{"formula": "Ta3Rh4In", "space_group": "Pmma", "property": "electric field gradients and quadrupole couplings", "method": {"name": "r²SCAN", "program": "dft", "known_error": "In our tests on 74 crystals, 83 quadrupole couplings of various elements lay typically 10% from the measured ones, and within 25% four times in five, though small ones can be far off."}, "notes": ["The gradients are for atoms at rest. Vzz is the tensor's principal value of largest size. A coupling is the size of eQVzz/h, for the isotope's tabulated quadrupole moment Q (Stone, IAEA, INDC(NDS)-0833, 2021). A site's number counts its element's sites in the structure's order.", "Spin–orbit coupling is left out, which can move the gradients at and beside Ta and In. In our tests it moved some heavy elements' by next to nothing, and Bi's in Bi₂Se₃ by over half."], "caution": "Some of these results are doubtful; see the notes after them.", "structure": {"cell": {"a": 9.159, "b": 5.793, "c": 4.78}, "sites": [["Ta", "2a", 0, 0, 0], ["Ta", "2e", 0.25, 0, 0.392], ["Ta", "2f", 0.25, 0.5, 0.4024], ["Rh", "4h", 0, 0.2456, 0.5], ["Rh", "4k", 0.25, 0.2466, 0.8802], ["In", "2b", 0, 0.5, 0]], "relaxed_in": "r²SCAN", "starting_structure": "a calculated one from the Alexandria database"}, "values": {"sites": {"Ta1": {"Vzz_1e21_V_per_m2": 13.3, "asymmetry": 0.67, "isotope": "181Ta", "quadrupole_coupling_size_MHz": 1020, "highest_NQR_line_MHz": 208}, "Ta2": {"Vzz_1e21_V_per_m2": -1.57, "asymmetry": 0.07, "isotope": "181Ta", "quadrupole_coupling_size_MHz": 121, "highest_NQR_line_MHz": 25.8}, "Ta3": {"Vzz_1e21_V_per_m2": -16.0, "asymmetry": 0.0, "isotope": "181Ta", "quadrupole_coupling_size_MHz": 1224, "highest_NQR_line_MHz": 262}, "Rh1": {"Vzz_1e21_V_per_m2": 2.72, "asymmetry": 0.04}, "Rh2": {"Vzz_1e21_V_per_m2": -2.34, "asymmetry": 0.84}, "In": {"Vzz_1e21_V_per_m2": 2.66, "asymmetry": 0.16, "Vzz_axis": "at 71° to its shortest bond (to Rh)", "isotope": "115In", "quadrupole_coupling_size_MHz": 49.6, "highest_NQR_line_MHz": 8.25}}}, "ground_state": {"method": "r²SCAN", "program": "dft", "energy_above_hull_meV_per_atom": 69, "magnetic_order": "none"}, "notes_on_the_results": {"notes": ["By Löwdin's projections, In's p orbital along the axis of Vzz holds 0.85 electrons, and the two across it 0.87 each on average. These counts move charge from anions to cations, so they compare only between sites with like neighbours, and to about 0.03 electron. In our tests an imbalance of under 0.2 electron followed the gradient poorly.", "At Ta1, Ta2, Ta3, Rh1 and Rh2, a coarser mesh of k-points may change the gradient by up to a quarter, or by 0.04 × 10²¹ V/m² where it is small.", "Where the asymmetry is near 1, Vzz's sign and axis say little."]}, "run_times": {"this_property": ["r²SCAN single point with electric field gradients, 2 runs (16 atoms): 20 s (336 k-points) and 38 s (720 k-points) on 16 vCPUs (Intel Xeon).", "r²SCAN single point (16 atoms, 336 k-points): 37 s on 16 vCPUs (Intel Xeon).", "Together these used 25 vCPU-minutes."]}}